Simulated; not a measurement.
{"formula": "SbTeSe4", "space_group": "P2/m", "property": "Mössbauer parameters", "of": {"nucleus": "121Sb"}, "method": {"name": "r²SCAN+rVV10", "program": "dft", "known_error": "In our tests its isomer shifts missed 16 measured ones by 0.5 mm/s on average, and its quadrupole couplings missed 83 measured ones of various elements, three of them Sb's, by 10% in the median."}, "notes": ["The parameters are for atoms at rest. Velocities are for the γ ray of 37.13 keV. The coupling is eQVzz, for the ground level's tabulated quadrupole moment Q of −543 mb (Stone, IAEA, INDC(NDS)-0833, 2021).", "The isomer shift is against InSb, from the density at the nucleus by a straight line that is fitted to the measured shifts of 16 sites. In our tests that line put InSb itself at +0.47 mm/s, and not at zero. How well it ranks similar crystals hasn't been tested.", "Spin–orbit coupling is left out, which can move the gradients at and beside Sb and Te. In our tests it moved some heavy elements' by next to nothing, and Bi's in Bi₂Se₃ by over half."], "values": {"sites": {"Sb": {"isomer_shift_mm_per_s": -4.29, "quadrupole_coupling_mm_per_s": -0.89, "Vzz_1e21_V_per_m2": 2.02, "asymmetry": 0.63, "Vzz_axis": "at 58° to its shortest bond (to Se)"}}}, "structure": {"cell": {"a": 6.763, "b": 3.866, "c": 6.637, "beta": 110.94}, "sites": [["Sb", "1a", 0, 0, 0], ["Te", "1e", 0.5, 0.5, 0], ["Se", "2m", 0.2365, 0, 0.7294], ["Se", "2n", 0.2613, 0.5, 0.2702]], "relaxed_in": "r²SCAN+rVV10", "starting_structure": "a calculated one from the Alexandria database"}, "ground_state": {"method": "r²SCAN+rVV10", "program": "dft", "energy_above_hull_meV_per_atom": 39, "magnetic_order": "none"}, "notes_on_the_results": {"notes": ["By Löwdin's projections, Sb's valence shell holds 1.78 s and 2.54 p electrons, of which the p orbital along the axis of Vzz holds 0.82 electrons, and the two across it 0.86 each on average. These counts move charge from anions to cations, so they compare only between sites with like neighbours, and to about 0.03 electron. In our tests an imbalance of under 0.2 electron followed the gradient poorly. In a few test crystals an s electron was worth about −19 mm/s of shift, and a p electron +1."]}, "run_times": {"this_property": ["r²SCAN+rVV10 single point with electric field gradients, 2 runs (6 atoms): 11 s (1,170 k-points) and 21 s (2,376 k-points) on 16 vCPUs (AMD EPYC).", "r²SCAN+rVV10 single point (6 atoms, 560 k-points): 15 s on 16 vCPUs (AMD EPYC).", "Together these used 13 vCPU-minutes."]}}